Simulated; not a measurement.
{"formula": "ScMg2Rh", "space_group": "Cmcm", "property": "orbital make-up of the electronic states", "method": {"name": "r²SCAN, with Löwdin's projections of the states", "program": "our DFT code", "known_error": "In our tests on 61 crystals, our DFT code and VASP agreed within 0.05 eV on a centre and 1 point on a share nine times in ten, but another choice of orbitals often changes a share by 10 to 60% of itself, and typically moves a centre by 0.1 eV, or by 0.3 for an early metal's d and 0.7 for a metal's p."}, "notes": ["Our DFT code projects the states on free atoms' orbitals, made orthogonal by Löwdin's method, and our own script averages over energy, so counts and shares are approximate.", "A shell's centre is the mean energy of the middle 80% of its filled states, over all its element's atoms, and its marks are the means around their 10% and 90% points. Its count includes its share of the bonds, so a formally empty shell has one too.", "Energies are from the Fermi level, and states are counted down to −12 eV, or −17 for Sc 3d. A shell may have gaps between its marks, so its centre is a mean and needn't be a level. Weight in a distant band can pull a mark far out, and the centre too.", "Densities of states are of both spins, and are converged to about 5%, except beside narrow peaks and in dips. Those at the Fermi level are averaged over about 0.1 eV, so beside a steep edge they take in its tail.", "The d shell of Sc is wide enough to take in part of the neighbours' states, so its weight in the filled states and at the Fermi level can be too high."], "caution": "Some of these results are doubtful; see the notes after them.", "structure": {"cell": {"a": 3.911, "b": 9.452, "c": 8.493}, "sites": [["Sc", "4c", 0, 0.0627, 0.25], ["Mg", "8f", 0, 0.3506, 0.0582], ["Rh", "4c", 0, 0.7518, 0.25]], "relaxed_in": "r²SCAN", "starting_structure": "a calculated one from the Alexandria database"}, "values": {"filled_shells": {"Sc 3d": {"electrons_per_atom": 1.9, "centre_eV": -1.81, "lower_mark_eV": -3.5, "upper_mark_eV": -0.2}, "Rh 4d": {"electrons_per_atom": 8.8, "centre_eV": -2.48, "lower_mark_eV": -3.3, "upper_mark_eV": -1.5}}, "states_at_the_fermi_level_per_eV_per_atom": 0.55, "mean_states_per_eV_per_atom_in_ranges_from_the_fermi_level": {"−1.5 to 0 eV": 0.5, "−0.3 to 0 eV": 0.6, "0 to 0.3 eV": 0.53, "0 to 1.5 eV": 0.6}, "shares_at_the_fermi_level_percent": {"Sc 3d": 40, "Rh 4d": 15, "the rest": 45}, "states_at_the_fermi_level_per_eV_per_atom_of_its_element": {"Sc 3d": 0.89, "Rh 4d": 0.33}}, "ground_state": {"method": "r²SCAN", "program": "our DFT code", "energy_above_hull_meV_per_atom": 99, "magnetic_order": "none"}, "notes_on_the_results": {"notes": ["Within 1.5 eV of the Fermi level the density of states, per eV and atom and averaged over about 0.1 eV, is highest (0.81) at the upper end of that range. Within 1.5 eV of the Fermi level it is lowest (0.37) at −1.05 eV.", "The rest of the states lies in shells that aren't named, such as most elements' outer s, or in no orbital, as between the atoms. At the Fermi level it is so large that the named shells are a poor description. Most metals' empty p shells aren't projected on, so their neighbours' counts and shares take in part of that weight."]}, "run_times": {"this_property": ["Our DFT code, r²SCAN single point with density of states (8 atoms, 500 k-points, 2,592-point k-mesh for the density of states): 13 s on 16 vCPUs (AMD EPYC)."]}}